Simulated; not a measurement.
{"formula": "Cu2AsSeS2", "space_group": "Cmc2_1", "property": "Bader charges", "method": {"name": "r²SCAN, with Bader's analysis of the density", "program": "our DFT code", "known_error": "In our tests on over 100 crystals, our DFT code's and VASP's mean charges of an element differed by 0.01 e in the median, and by about 0.3 e at most, in perchlorates, where our DFT code's match a calculation with all the electrons."}, "notes": ["A Bader charge is not an oxidation state: in a salt it's usually smaller, and in an alloy it also counts how the atoms share the space.", "Our own script averages the atoms' charges, and gives any maximum of the density on a bond between two like atoms of a non-metal or metalloid to those atoms.", "Electrons between the atoms, as in an electride, count as an atom's unless the density has a maximum there."], "structure": {"cell": {"a": 10.994, "b": 7.298, "c": 6.098}, "sites": [["Cu", "8b", 0.1834, 0.1469, 0], ["As", "4a", 0, 0.2992, 0.4642], ["Se", "4a", 0, 0.2742, 0.8533], ["S", "8b", 0.1766, 0.1463, 0.3696]], "relaxed_in": "r²SCAN", "starting_structure": "a calculated one from the Alexandria database"}, "values": {"mean_charges_e": {"Cu": 0.57, "As": 0.71, "Se": -0.47, "S": -0.69}, "mean_basin_volumes_Å3": {"Cu": 13.9, "As": 21.0, "Se": 27.7, "S": 22.9}}, "ground_state": {"method": "r²SCAN", "program": "our DFT code", "energy_above_hull_meV_per_atom": 78, "magnetic_order": "none"}, "run_times": {"this_property": ["Our DFT code, r²SCAN single point with Bader charges (12 atoms, 360 k-points): 20 s on 16 vCPUs (AMD EPYC)."]}}